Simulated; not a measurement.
{"material": "amorphous HfO₂ on monolayer MoSe₂", "family": "amorphous insulators on monolayer channels", "design": {"channel": "MoSe2", "host": "Hf", "guest": null, "share": 0.3, "nitrogen": 0}, "what": "one periodic stack of amorphous HfO₂ and monolayer MoSe₂, with two interfaces", "formula": "Hf39Mo12H8O82Se24", "method": "A stack is periodic, with one perfect trigonal prismatic sheet of 12 formula units between the two faces of a film of the insulator. The film was melted and quenched alone by the learned potential PET-MAD, with every mass set to 25 u, and four hydrogens on each face, which extra anions balance (two H₂O in an oxide). Restraints kept it within 21 Å, the anions apart, and each hydrogen on an anion near its face. That potential, with D3's dispersion, laid the sheet on the film and set the stack's height. Then r²SCAN+rVV10 relaxed its atoms for up to about eight steps at Γ, and r²SCAN at one other k-point lined up the sheet and the film's middle by the potentials at their atoms. The insulator's edges are medians over 6 cells of the glass alone, which PET-MAD quenched and r²SCAN relaxed. They are from PBE0 with 1/ε∞ of exact exchange, in one snapshot of PET-MAD's zero-point and 300 K vibrations. The sheet is cut from the 2H crystal, as r²SCAN+rVV10 relaxes that. Its edges are the free sheet's in HSE06, each moved as spin–orbit coupling moves r²SCAN's. The code is our DFT code, but for the crystal, the spin–orbit shifts and the glass's ε∞, which are VASP's.", "check_against_measurements": {"summary": "This method failed its check, against 20 barriers for holes by photoemission on MoS₂ and WS₂ of one or more layers. A change of insulator was 1.31 eV off (root mean square), where 0.5 was allowed and predicting no change gives 1.28. The values were 1.0 eV off, and the worst, one each of TiO₂ and ZnO, 2.5 eV. Three changes of channel on silica were 0.95 eV off, against 0.57. Six conduction edges by internal photoemission were from 0.4 eV too low to 1.4 eV too high. These figures are from before hydrogen was tethered to the anions in the melt. The channel's gap, which the barrier for electrons subtracts, is unchecked, as are the density, the permittivity and the bonds.", "properties": {}}, "caveats": ["The barriers rest on the dipoles of the film's faces, which the potential and the assumed amount of hydrogen set, and the standard errors leave that out. The potential feels no long-range field, and nothing keeps a film unpolarised. So a stack's barriers are for the film's middle, between faces whose own can differ by 2 eV. An insulator that is grown on a sheet may meet it quite differently, and its screening of the sheet's gap isn't included.", "A stack has a gap if r²SCAN gives it over 0.3 eV at its one k-point. The others are averaged in, and the mean is unsound if they are the majority.", "By our own rule, a cell is partly crystallised if its cations' strongest Bragg peak is over half a perfect crystal's. Glassy ones have 0.15 to 0.4 of it, and some lie between.", "The hybrid's gaps of these glasses can miss those of real films by about 2 eV either way. Silica's is 9.9 eV against a measured 8.9 (Afanas'ev and Stesmans, 2000).", "The quick quench leaves defects in some films, such as molecules of water, or silicon with under four anions."], "this_stack": {"electron_barrier_ev": 1.838, "hole_barrier_ev": 2.598, "r2scan_gap_at_one_k_point_ev": 2.003}, "mean_of_all_stacks": {"electron_barrier_ev": 1.911, "hole_barrier_ev": 2.522, "percent_with_a_gap": 100.0}, "partly_crystallised": false, "strongest_bragg_peak_of_the_cations": 0.258, "closest_pair_across_without_hydrogen": {"atoms": "Se–O", "angstrom": 3.03}, "hydrogens_on_no_anion": 0, "quench_ps": 14.4, "structure_from_learned_potential": {"lattice_angstrom": [[11.46, 0.0, 0.0], [-5.73, 9.924, 0.0], [0.0, 0.0, 24.625]], "sites_fractional": [["Mo", 0.1618, 0.6439, 0.0695], ["Se", 0.8287, 0.311, 0.0028], ["Se", 0.8287, 0.3092, 0.1375], ["Mo", 0.3277, 0.9761, 0.0691], ["Se", 0.9934, 0.6417, 0.0025], ["Se", 0.9962, 0.6454, 0.137], ["Mo", 0.1607, 0.1427, 0.0693], ["Se", 0.8265, 0.8095, 0.0025], ["Se", 0.829, 0.8109, 0.1367], ["Mo", 0.3286, 0.4776, 0.07], ["Se", 0.9948, 0.1443, 0.0018], ["Se", 0.9951, 0.1434, 0.1367], ["Mo", 0.4952, 0.8102, 0.0695], ["Se", 0.1623, 0.4771, 0.0026], ["Se", 0.1616, 0.4779, 0.1368], ["Mo", 0.4943, 0.3085, 0.0712], ["Se", 0.1611, 0.9769, 0.0015], ["Se", 0.1598, 0.975, 0.1354], ["Mo", 0.6612, 0.6431, 0.0705], ["Se", 0.3295, 0.3108, 0.0031], ["Se", 0.3262, 0.3094, 0.1371], ["Mo", 0.8283, 0.9771, 0.0695], ["Se", 0.4955, 0.6428, 0.0027], ["Se", 0.4946, 0.6443, 0.1372], ["Mo", 0.6626, 0.1432, 0.0696], ["Se", 0.3286, 0.8098, 0.002], ["Se", 0.3281, 0.8107, 0.1364], ["Mo", 0.8287, 0.4763, 0.071], ["Se", 0.4956, 0.1443, 0.0027], ["Se", 0.4954, 0.1408, 0.1365], ["Mo", 0.994, 0.8097, 0.0689], ["Se", 0.6604, 0.4735, 0.0055], ["Se", 0.6613, 0.4766, 0.1383], ["Mo", 0.9953, 0.3104, 0.0697], ["Se", 0.6617, 0.9767, 0.0022], ["Se", 0.6616, 0.9765, 0.1367], ["O", 0.1619, 0.4307, 0.5671], ["O", 0.8872, 0.2609, 0.7419], ["O", 0.4756, 0.2111, 0.3436], ["Hf", 0.7892, 0.6432, 0.5621], ["O", 0.3409, 0.5769, 0.8301], ["Hf", 0.4891, 0.3547, 0.5647], ["O", 0.6846, 0.5814, 0.9012], ["Hf", 0.4489, 0.7698, 0.4593], ["O", 0.9232, 0.0714, 0.411], ["O", 0.1152, 0.2184, 0.7963], ["O", 0.3559, 0.7382, 0.7016], ["Hf", 0.7764, 0.5287, 0.6801], ["O", 0.4637, 0.4705, 0.3871], ["O", 0.7892, 0.9678, 0.5113], ["O", 0.5928, 0.2664, 0.5267], ["Hf", 0.0261, 0.495, 0.57], ["Hf", 0.7641, 0.3783, 0.482], ["Hf", 0.4691, 0.2795, 0.7045], ["Hf", 0.9383, 0.242, 0.4549], ["Hf", 0.2845, 0.0199, 0.6353], ["O", 0.4675, 0.8196, 0.5402], ["O", 0.5485, 0.9754, 0.4432], ["Hf", 0.5639, 0.563, 0.4568], ["Hf", 0.3022, 0.0384, 0.3126], ["O", 0.2033, 0.356, 0.3203], ["Hf", 0.0752, 0.1744, 0.3502], ["Hf", 0.6687, 0.949, 0.5806], ["O", 0.8692, 0.0657, 0.6067], ["O", 0.1156, 0.5647, 0.3459], ["O", 0.5962, 0.7095, 0.7523], ["O", 0.0674, 0.2909, 0.6698], ["Hf", 0.9874, 0.0242, 0.5523], ["O", 0.9331, 0.6749, 0.624], ["O", 0.8881, 0.3272, 0.5226], ["O", 0.4834, 0.4534, 0.8267], ["O", 0.617, 0.7653, 0.4376], ["O", 0.9661, 0.0184, 0.7052], ["O", 0.2185, 0.1169, 0.3614], ["O", 0.0461, 0.1941, 0.5081], ["O", 0.0623, 0.7412, 0.4263], ["O", 0.9086, 0.4754, 0.4213], ["O", 0.1344, 0.9162, 0.6995], ["O", 0.1499, 0.4801, 0.7613], ["O", 0.4791, 0.8771, 0.7861], ["Hf", 0.2192, 0.4716, 0.3826], ["O", 0.8645, 0.7266, 0.7245], ["Hf", 0.9141, 0.4248, 0.3474], ["O", 0.7052, 0.9788, 0.7283], ["O", 0.1609, 0.8471, 0.3193], ["O", 0.466, 0.1927, 0.6154], ["O", 0.3395, 0.2283, 0.7702], ["Hf", 0.8625, 0.6292, 0.4055], ["O", 0.6244, 0.0848, 0.5538], ["O", 0.9045, 0.5708, 0.5212], ["O", 0.3538, 0.4553, 0.7172], ["O", 0.1391, 0.5739, 0.6425], ["O", 0.6763, 0.0886, 0.6499], ["O", 0.4697, 0.4119, 0.6427], ["O", 0.0986, 0.9816, 0.6036], ["O", 0.8594, 0.7998, 0.3753], ["Hf", 0.6581, 0.6039, 0.8076], ["O", 0.9906, 0.3639, 0.8728], ["Hf", 0.3102, 0.406, 0.7943], ["Hf", 0.2558, 0.3695, 0.6389], ["O", 0.6972, 0.7739, 0.8472], ["Hf", 0.568, 0.1187, 0.3844], ["O", 0.8058, 0.0635, 0.8337], ["O", 0.282, 0.2868, 0.57], ["O", 0.2615, 0.1809, 0.6732], ["Hf", 0.3306, 0.715, 0.6132], ["O", 0.9368, 0.548, 0.7271], ["Hf", 0.9432, 0.8434, 0.6585], ["Hf", 0.8678, 0.1182, 0.6844], ["O", 0.0698, 0.9275, 0.8032], ["Hf", 0.6588, 0.8889, 0.8009], ["O", 0.1599, 0.7204, 0.8052], ["Hf", 0.6798, 0.2507, 0.6106], ["Hf", 0.3861, 0.277, 0.4035], ["O", 0.1728, 0.6948, 0.5521], ["O", 0.385, 0.5664, 0.4781], ["Hf", 0.2974, 0.6824, 0.7809], ["Hf", 0.1537, 0.0849, 0.7449], ["O", 0.7034, 0.4471, 0.5974], ["Hf", 0.2185, 0.766, 0.3755], ["O", 0.3739, 0.9053, 0.6312], ["Hf", 0.2364, 0.3714, 0.5027], ["O", 0.6786, 0.4661, 0.4352], ["O", 0.8854, 0.3781, 0.6297], ["O", 0.3414, 0.681, 0.3903], ["O", 0.9917, 0.3015, 0.3731], ["O", 0.4068, 0.9533, 0.3499], ["O", 0.4286, 0.0735, 0.708], ["Hf", 0.5061, 0.9435, 0.7013], ["Hf", 0.5359, 0.6167, 0.6794], ["O", 0.1138, 0.4283, 0.4576], ["O", 0.3813, 0.5702, 0.6233], ["Hf", 0.8268, 0.8859, 0.4468], ["O", 0.8432, 0.6191, 0.8244], ["Hf", 0.4662, 0.039, 0.5042], ["Hf", 0.0243, 0.4423, 0.7011], ["O", 0.2132, 0.2938, 0.4211], ["O", 0.0114, 0.916, 0.4916], ["O", 0.2986, 0.8463, 0.4587], ["O", 0.7459, 0.2225, 0.4339], ["O", 0.7266, 0.2475, 0.3245], ["O", 0.7068, 0.6542, 0.6438], ["O", 0.8461, 0.837, 0.5832], ["O", 0.5896, 0.5524, 0.5402], ["Hf", 0.1363, 0.8157, 0.5038], ["O", 0.6627, 0.3173, 0.687], ["Hf", 0.9954, 0.7178, 0.7787], ["O", 0.4555, 0.1474, 0.4411], ["O", 0.98, 0.0523, 0.2901], ["O", 0.7823, 0.696, 0.4732], ["O", 0.2883, 0.9833, 0.5424], ["O", 0.5603, 0.8167, 0.6406], ["O", 0.3189, 0.094, 0.2372], ["O", 0.6154, 0.4901, 0.7306], ["O", 0.4174, 0.3514, 0.4836], ["Hf", 0.9534, 0.2369, 0.8139], ["O", 0.8547, 0.5564, 0.3323], ["H", 0.8897, 0.8385, 0.3397], ["H", 0.3582, 0.184, 0.2231], ["H", 0.6764, 0.2701, 0.2992], ["H", 0.9759, 0.0471, 0.2512], ["H", 0.0397, 0.9437, 0.8374], ["H", 0.7747, 0.5952, 0.8954], ["H", 0.048, 0.4601, 0.8727], ["H", 0.6987, 0.6727, 0.9048]]}, "structure_after_r2scan": {"lattice_angstrom": [[11.46, 0.0, 0.0], [-5.73, 9.924, 0.0], [0.0, 0.0, 24.625]], "sites_fractional": [["Mo", 0.1777, 0.5991, 0.068], ["Se", 0.8446, 0.2654, 0.0007], ["Se", 0.8451, 0.2655, 0.136], ["Mo", 0.3445, 0.9325, 0.0681], ["Se", 0.0104, 0.5978, 0.0004], ["Se", 0.0115, 0.5995, 0.1356], ["Mo", 0.1777, 0.0986, 0.0679], ["Se", 0.8443, 0.7666, 0.0012], ["Se", 0.8448, 0.7658, 0.1355], ["Mo", 0.3445, 0.4339, 0.068], ["Se", 0.0111, 0.0993, 0.0006], ["Se", 0.0121, 0.0992, 0.1358], ["Mo", 0.5113, 0.7662, 0.0685], ["Se", 0.1777, 0.4326, 0.0004], ["Se", 0.178, 0.4332, 0.1357], ["Mo", 0.512, 0.2654, 0.0682], ["Se", 0.178, 0.9323, 0.0003], ["Se", 0.1763, 0.9306, 0.1349], ["Mo", 0.6773, 0.5985, 0.0683], ["Se", 0.3452, 0.2664, 0.0006], ["Se", 0.3452, 0.2678, 0.1344], ["Mo", 0.8446, 0.9331, 0.0684], ["Se", 0.5108, 0.6001, 0.001], ["Se", 0.5112, 0.5994, 0.1358], ["Mo", 0.6781, 0.0991, 0.0684], ["Se", 0.3448, 0.7658, 0.0006], ["Se", 0.344, 0.7659, 0.1357], ["Mo", 0.8447, 0.4318, 0.0686], ["Se", 0.5117, 0.0991, 0.0006], ["Se", 0.5114, 0.0987, 0.1359], ["Mo", 0.011, 0.7652, 0.0677], ["Se", 0.6785, 0.4313, 0.0013], ["Se", 0.6779, 0.4322, 0.136], ["Mo", 0.0117, 0.266, 0.0683], ["Se", 0.6778, 0.9326, 0.0007], ["Se", 0.678, 0.9327, 0.136], ["O", 0.1584, 0.4531, 0.5646], ["O", 0.8835, 0.272, 0.7423], ["O", 0.472, 0.2277, 0.3429], ["Hf", 0.7842, 0.6559, 0.5626], ["O", 0.3402, 0.5932, 0.8293], ["Hf", 0.4837, 0.3681, 0.565], ["O", 0.6677, 0.5829, 0.9017], ["Hf", 0.4529, 0.7888, 0.4597], ["O", 0.9261, 0.083, 0.4149], ["O", 0.1075, 0.2298, 0.7953], ["O", 0.35, 0.7508, 0.7014], ["Hf", 0.7712, 0.5399, 0.6804], ["O", 0.4476, 0.487, 0.3873], ["O", 0.7833, 0.9751, 0.5131], ["O", 0.5861, 0.279, 0.5269], ["Hf", 0.0175, 0.5106, 0.5708], ["Hf", 0.7579, 0.3904, 0.4817], ["Hf", 0.4632, 0.294, 0.7055], ["Hf", 0.9314, 0.2555, 0.4536], ["Hf", 0.2828, 0.0333, 0.6357], ["O", 0.4645, 0.8289, 0.5414], ["O", 0.5466, 0.9903, 0.4429], ["Hf", 0.5615, 0.5761, 0.4575], ["Hf", 0.2974, 0.0498, 0.3133], ["O", 0.1958, 0.3751, 0.3245], ["Hf", 0.0709, 0.1914, 0.3525], ["Hf", 0.6623, 0.9605, 0.5812], ["O", 0.863, 0.0756, 0.6075], ["O", 0.124, 0.5787, 0.3507], ["O", 0.5913, 0.7218, 0.7526], ["O", 0.0617, 0.3035, 0.6689], ["Hf", 0.9842, 0.0395, 0.5536], ["O", 0.9277, 0.6841, 0.6245], ["O", 0.8861, 0.3445, 0.5219], ["O", 0.4756, 0.4638, 0.8261], ["O", 0.6163, 0.7767, 0.439], ["O", 0.9612, 0.0293, 0.7049], ["O", 0.2176, 0.1337, 0.3615], ["O", 0.0394, 0.209, 0.5096], ["O", 0.0591, 0.7503, 0.4279], ["O", 0.9013, 0.482, 0.4205], ["O", 0.1318, 0.9295, 0.6992], ["O", 0.1473, 0.4939, 0.7603], ["O", 0.4734, 0.8895, 0.786], ["Hf", 0.251, 0.4981, 0.387], ["O", 0.8604, 0.7382, 0.7246], ["Hf", 0.9246, 0.4424, 0.3459], ["O", 0.7004, 0.9898, 0.7291], ["O", 0.1566, 0.8597, 0.3228], ["O", 0.4613, 0.2076, 0.6161], ["O", 0.3328, 0.2386, 0.7708], ["Hf", 0.8612, 0.6398, 0.4044], ["O", 0.6189, 0.0973, 0.5545], ["O", 0.8967, 0.5808, 0.5218], ["O", 0.3498, 0.4654, 0.7178], ["O", 0.1324, 0.5859, 0.6432], ["O", 0.6717, 0.1007, 0.6505], ["O", 0.4655, 0.4259, 0.6429], ["O", 0.0973, 0.9963, 0.6034], ["O", 0.8556, 0.8107, 0.3762], ["Hf", 0.6507, 0.6145, 0.808], ["O", 0.9844, 0.377, 0.8727], ["Hf", 0.3026, 0.4186, 0.7949], ["Hf", 0.2517, 0.382, 0.6407], ["O", 0.693, 0.785, 0.8477], ["Hf", 0.5656, 0.1353, 0.3831], ["O", 0.8001, 0.0754, 0.8335], ["O", 0.2762, 0.3014, 0.5707], ["O", 0.2566, 0.195, 0.6738], ["Hf", 0.323, 0.7257, 0.6136], ["O", 0.9297, 0.5579, 0.7281], ["Hf", 0.9422, 0.8559, 0.6591], ["Hf", 0.8618, 0.1284, 0.6851], ["O", 0.0596, 0.9362, 0.8026], ["Hf", 0.6523, 0.8995, 0.8018], ["O", 0.1521, 0.7298, 0.806], ["Hf", 0.6723, 0.2621, 0.6115], ["Hf", 0.3835, 0.2901, 0.4032], ["O", 0.1666, 0.7113, 0.5531], ["O", 0.3749, 0.5767, 0.474], ["Hf", 0.2921, 0.6962, 0.7811], ["Hf", 0.1481, 0.0962, 0.7456], ["O", 0.6959, 0.4583, 0.5976], ["Hf", 0.2181, 0.7787, 0.3769], ["O", 0.3711, 0.9177, 0.6309], ["Hf", 0.2283, 0.3827, 0.5035], ["O", 0.6694, 0.4773, 0.4327], ["O", 0.8782, 0.3915, 0.6305], ["O", 0.3549, 0.709, 0.3893], ["O", 0.9588, 0.2913, 0.3708], ["O", 0.4054, 0.9698, 0.3503], ["O", 0.4233, 0.0856, 0.7077], ["Hf", 0.5016, 0.9557, 0.7019], ["Hf", 0.5322, 0.6307, 0.6794], ["O", 0.1111, 0.437, 0.4523], ["O", 0.375, 0.5823, 0.6245], ["Hf", 0.8279, 0.8977, 0.4486], ["O", 0.8348, 0.6273, 0.8254], ["Hf", 0.4654, 0.057, 0.5033], ["Hf", 0.0181, 0.4539, 0.7015], ["O", 0.2109, 0.3022, 0.4229], ["O", 0.0085, 0.9301, 0.4925], ["O", 0.2974, 0.8612, 0.4595], ["O", 0.7341, 0.2312, 0.4375], ["O", 0.7222, 0.2721, 0.3265], ["O", 0.7019, 0.666, 0.6438], ["O", 0.8465, 0.8494, 0.5841], ["O", 0.5836, 0.5667, 0.5405], ["Hf", 0.1363, 0.8328, 0.5039], ["O", 0.6559, 0.3291, 0.6877], ["Hf", 0.9864, 0.7258, 0.78], ["O", 0.4516, 0.1631, 0.4402], ["O", 0.9837, 0.0643, 0.2931], ["O", 0.7794, 0.7053, 0.4743], ["O", 0.2887, 0.001, 0.5422], ["O", 0.5584, 0.8286, 0.6418], ["O", 0.3097, 0.0892, 0.2367], ["O", 0.6106, 0.503, 0.7309], ["O", 0.4145, 0.3665, 0.484], ["Hf", 0.9468, 0.2486, 0.8146], ["O", 0.8631, 0.5746, 0.3317], ["H", 0.8918, 0.8552, 0.3419], ["H", 0.3417, 0.1694, 0.2149], ["H", 0.6704, 0.3016, 0.3052], ["H", 0.9765, 0.0517, 0.2544], ["H", 0.0306, 0.9519, 0.8373], ["H", 0.7552, 0.5895, 0.8987], ["H", 0.0308, 0.4739, 0.8738], ["H", 0.6885, 0.6765, 0.9053]]}, "definitions": "The barrier for holes is the channel's valence edge less the insulator's, and that for electrons is the insulator's conduction edge less the channel's. By our own rule, the glass's valence edge passes over one filled level for every 20 anions, which in oxides usually puts it 0.2 to 0.7 eV under the highest, and with nitrogen can put it further. Its conduction edge passes over up to as many empty levels that are spread over fewer than ten atoms.", "run_times": ["r²SCAN and HSE06 on the channel in our DFT code, 2 runs (3 to 12 atoms): 10 to 58 s each on 16 vCPUs (AMD EPYC).", "melt, quench and vibrations of the glass with PET-MAD, 6 runs (99 atoms): 858 to 1,550 s each on 4 vCPUs (AMD EPYC, Intel Xeon).", "r²SCAN relaxation of the glass in our DFT code, 6 runs (99 atoms): 121 to 575 s each on 16 vCPUs (AMD EPYC, Intel Xeon).", "levels of the glass in our DFT code, once with HSE06 and twice with dielectric-dependent PBE0, 6 runs (99 atoms): 457 to 883 s each on 16 vCPUs (AMD EPYC, Intel Xeon).", "melt and quench of the film with PET-MAD, 16 runs (129 atoms): 1,407 to 2,046 s each on 4 vCPUs (AMD EPYC, Intel Xeon).", "relaxation of the sheet on the film with PET-MAD and D3, 16 runs (165 atoms): 597 to 823 s each on 4 vCPUs (AMD EPYC).", "r²SCAN+rVV10 relaxation of the stack in our DFT code, 16 runs (165 atoms): 107 to 408 s each on 16 vCPUs (AMD EPYC, Intel Xeon)."]}